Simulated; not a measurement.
{"material": "Gd on GaN(0001)", "family": "contacts to nitride semiconductors", "design": {"semiconductor": "GaN", "face": "(0001)", "contact": "Gd"}, "name": "Gd on GaN(0001)", "semiconductor": "GaN", "semiconductor_face": "(0001)", "contact": "Gd", "contact_structure": "hcp", "contact_space_group": "P6_3/mmc", "spin": "none, so any magnetic order is left out", "terminating_element": null, "segregated_element": null, "method": "Periodic cells of alternating semiconductor and contact, each with two interfaces and its own orientation of the contact, which takes the strain. The learned potential PET-MAD chose each cell's endings and arrangement. Our DFT code then relaxed all but the semiconductor's middle in r²SCAN (PAW, 480 eV). A barrier joins r²SCAN's Fermi level to the bulk's HSE06 band edges through the electrostatic potential in that middle, with spin–orbit coupling in the valence edge. It is the named face's, and the interface energy is the mean of that face's and the opposite one's. The interface energy is against the bulk semiconductor and the strained contact, whose strain energy is the learned potential's, at the chemical potentials given, which are in the middle of any range that is left free, and against the pure element for any added atoms. That with no reservoir has each cell at the potentials that favour it least, of those that the two crystals allow. A relaxation has settled once its forces are under 0.12 eV/Å and the next step promises under 0.03 eV, or once they are under 0.35 eV/Å and two steps have gained under 0.03 eV.", "check_against_measurements": {"summary": "This method failed its comparison with measurements on such contacts. Against published electron barriers of 13 contacts on GaN and AlN, it was 1.16 eV off (root mean square), though studies of n-type and p-type layers differ by more than that among themselves. Within one study, the difference between two contacts was 1.00 eV off, which is worse than the 0.42 eV of predicting none. AlGaN₂, BN, most compounds and interface energies are unchecked. That comparison came before the search was made to favour stoichiometric faces, and a rerun of most of its cases was still worse than predicting none. The calculated gaps of GaN and AlN are 3.15 and 5.61 eV, against a measured 3.43 (Liu et al., MRS Proceedings) and 6.02 (Physical Review B 82, 075208, 2010). So these values are this method's, and aren't known to be a real contact's.", "properties": {}}, "known_limit": "Where our DFT code holds a lanthanide's 4f shell in the core, it uses pslibrary's PAW files with an added f projector. That projector was set by agreement with VASP, so a repeat in VASP isn't wholly independent.", "notes": ["on this polar face the barrier is rough, as the potential's slope in the semiconductor's middle is followed in a straight line to the face", "the 4f electrons of Gd are held in the core, as for a trivalent atom", "every interface is clean and at 0 K; the search lets the outer 3 to 4 Å of each crystal mix, which for a reactive metal can take up most or all of the contact, as that may be only 11 Å thick", "the search is short and can miss the lowest arrangement, and the barriers have no image lowering or band bending", "the k-mesh is shifted to leave out the zone's centre, so states at a band's very edge aren't sampled; a negative barrier means that the Fermi level lies in the band, and its size is rough", "VASP supplied the band edges' small steps from the k-mesh to the true extrema, and the spin–orbit shift", "the learned potential was given Y in place of Gd", "in choosing the cells, any more or less N than a stoichiometric face has was priced at whichever end of the semiconductor's range of chemical potentials favours it least", "the search could add or remove outer atoms, so the element that meets the contact needn't be the one that usually ends this face"], "caution": "Some of these results are doubtful; see the notes after them.", "electron_barrier_eV": 1.19, "hole_barrier_eV": 1.97, "hse06_band_gap_eV": 3.15, "interface_energy_J_per_m2": -3.22, "interface_energy_with_no_reservoir_J_per_m2": -2.18, "values_are": "means over the cells", "cells_without_a_result": 0, "barrier_standard_error_eV": 0.27, "barrier_standard_error_is": "from the 0.27 eV by which such a contact's cells usually scatter", "chemical_potentials_against_the_elements_eV": {"Ga": -0.65, "N": -0.65, "Gd": 0.0}, "cells": [{"contact_face": "(0001)", "contact_strains_percent": [0.3, 0.3], "area_angstrom2": 35.2, "formula": "Ga31Gd16N38", "electron_barrier_eV": 1.19, "hole_barrier_eV": 1.97, "interface_energy_J_per_m2": -3.22, "rough_electron_barrier_at_the_opposite_face_eV": 0.41, "depth_of_the_deepest_atom_whose_bonding_differs_from_the_bulks_angstrom": 5.2, "k_mesh": [6, 6, 1], "largest_force_eV_per_angstrom": 0.138, "relaxation_settled": true, "thickest_mixed_layer_angstrom": 3.8, "contact_atoms": 16, "contact_atoms_over_3.6_angstrom_from_the_semiconductors": 3, "structure_from_the_learned_potential": {"lattice_angstrom": [[6.377, 0.0, 0.0], [-3.188, 5.523, 0.0], [0.588, -1.472, 35.55]], "species": ["Gd", "Gd", "Gd", "N", "Gd", "Gd", "Gd", "N", "N", "N", "Gd", "Ga", "Ga", "Ga", "N", "N", "N", "N", "Ga", "Ga", "Ga", "Ga", "N", "N", "N", "N", "Ga", "Ga", "Ga", "Ga", "N", "N", "N", "N", "Ga", "Ga", "Ga", "Ga", "N", "N", "N", "N", "Ga", "Ga", "Ga", "Ga", "N", "N", "N", "N", "Ga", "Ga", "Ga", "Ga", "N", "N", "N", "N", "Ga", "Ga", "Ga", "Ga", "N", "Ga", "N", "N", "Ga", "Ga", "Ga", "N", "N", "N", "Gd", "Gd", "Gd", "N", "N", "N", "N", "Gd", "Gd", "Gd", "Gd", "Gd", "Gd"], "cartesian_positions_angstrom": [[-0.345, 1.66, -15.685], [-0.566, 5.485, -15.629], [2.858, 3.769, -15.575], [-2.51, 5.5, -14.106], [1.383, 1.667, -12.764], [-1.402, 3.768, -12.654], [1.878, 5.39, -12.658], [-0.75, 1.798, -11.603], [0.019, 5.148, -11.184], [3.249, 4.043, -11.106], [3.652, 1.821, -10.245], [1.458, 4.06, -10.081], [-1.714, 5.136, -10.074], [0.471, 1.844, -10.011], [1.595, 4.6, -8.177], [-1.586, 4.605, -8.174], [-0.028, 1.839, -8.097], [3.209, 1.848, -8.051], [3.172, 5.51, -7.476], [0.009, 5.52, -7.461], [1.611, 2.754, -7.427], [-1.588, 2.792, -7.429], [-0.003, -0.006, -5.529], [4.791, 2.774, -5.501], [0.005, 5.514, -5.521], [1.593, 2.762, -5.499], [1.595, 4.602, -4.856], [3.194, 1.839, -4.868], [-1.592, 4.611, -4.857], [0.001, 1.837, -4.86], [1.594, 4.602, -2.917], [3.188, 1.841, -2.917], [-1.594, 4.602, -2.917], [0.0, 1.841, -2.917], [0.0, 0.0, -2.277], [4.783, 2.761, -2.277], [0.0, 5.522, -2.277], [1.594, 2.761, -2.277], [0.0, 0.0, -0.32], [4.783, 2.761, -0.32], [0.0, 5.522, -0.32], [1.594, 2.761, -0.32], [1.594, 4.602, 0.32], [3.188, 1.841, 0.32], [-1.594, 4.602, 0.32], [0.0, 1.841, 0.32], [1.594, 4.602, 2.277], [3.188, 1.841, 2.277], [-1.594, 4.602, 2.277], [0.0, 1.841, 2.277], [0.0, 0.0, 2.917], [4.783, 2.761, 2.917], [0.0, 5.522, 2.917], [1.594, 2.761, 2.917], [0.03, -0.009, 4.891], [4.782, 2.737, 4.885], [0.002, 5.526, 4.888], [1.551, 2.788, 4.832], [1.606, 4.619, 5.5], [3.164, 1.849, 5.535], [-1.571, 4.571, 5.534], [0.003, 1.832, 5.528], [1.736, 4.508, 7.479], [2.132, 2.499, 7.601], [-1.525, 4.491, 7.503], [0.186, 1.783, 7.547], [5.116, 2.734, 8.43], [0.097, -0.069, 8.17], [0.119, 5.119, 8.338], [3.465, 1.691, 9.284], [-0.131, 3.879, 9.886], [0.058, 0.113, 10.103], [1.144, 2.064, 10.576], [4.413, 0.173, 11.038], [-2.001, 4.034, 11.191], [2.018, 3.349, 12.145], [-1.063, 2.136, 12.623], [2.392, 0.129, 12.629], [2.512, 4.354, 12.961], [3.316, 2.071, 13.688], [0.212, 3.906, 13.699], [0.269, 0.518, 13.803], [4.411, 0.33, 17.055], [1.244, 2.16, 17.07], [-1.935, 3.988, 16.96]]}, "structure_relaxed_in_r2scan": {"lattice_angstrom": [[6.377, 0.0, 0.0], [-3.188, 5.523, 0.0], [0.481, -1.475, 35.729]], "species": ["Gd", "Gd", "Gd", "N", "Gd", "Gd", "Gd", "N", "N", "N", "Gd", "Ga", "Ga", "Ga", "N", "N", "N", "N", "Ga", "Ga", "Ga", "Ga", "N", "N", "N", "N", "Ga", "Ga", "Ga", "Ga", "N", "N", "N", "N", "Ga", "Ga", "Ga", "Ga", "N", "N", "N", "N", "Ga", "Ga", "Ga", "Ga", "N", "N", "N", "N", "Ga", "Ga", "Ga", "Ga", "N", "N", "N", "N", "Ga", "Ga", "Ga", "Ga", "N", "Ga", "N", "N", "Ga", "Ga", "Ga", "N", "N", "N", "Gd", "Gd", "Gd", "N", "N", "N", "N", "Gd", "Gd", "Gd", "Gd", "Gd", "Gd"], "cartesian_positions_angstrom": [[-0.411, 1.712, -15.738], [-0.57, 5.518, -15.686], [2.821, 3.804, -15.657], [-2.541, 5.522, -14.136], [1.336, 1.758, -12.89], [-1.45, 3.802, -12.696], [1.831, 5.476, -12.698], [-0.813, 1.833, -11.524], [0.03, 5.077, -11.131], [3.228, 4.115, -11.101], [3.568, 1.842, -10.292], [1.457, 4.09, -10.082], [-1.713, 5.119, -10.073], [0.468, 1.846, -10.024], [1.586, 4.603, -8.155], [-1.597, 4.606, -8.154], [-0.019, 1.838, -8.097], [3.207, 1.846, -8.04], [3.17, 5.514, -7.482], [0.001, 5.52, -7.465], [1.605, 2.758, -7.441], [-1.587, 2.783, -7.446], [-0.006, -0.004, -5.524], [4.788, 2.772, -5.503], [-0.002, 5.516, -5.513], [1.59, 2.764, -5.498], [1.591, 4.602, -4.862], [3.191, 1.84, -4.874], [-1.598, 4.607, -4.863], [-0.002, 1.839, -4.866], [1.594, 4.602, -2.917], [3.188, 1.841, -2.917], [-1.594, 4.602, -2.917], [0.0, 1.841, -2.917], [0.0, 0.0, -2.277], [4.783, 2.761, -2.277], [0.0, 5.522, -2.277], [1.594, 2.761, -2.277], [0.0, 0.0, -0.32], [4.783, 2.761, -0.32], [0.0, 5.522, -0.32], [1.594, 2.761, -0.32], [1.594, 4.602, 0.32], [3.188, 1.841, 0.32], [-1.594, 4.602, 0.32], [0.0, 1.841, 0.32], [1.594, 4.602, 2.277], [3.188, 1.841, 2.277], [-1.594, 4.602, 2.277], [0.0, 1.841, 2.277], [0.0, 0.0, 2.917], [4.783, 2.761, 2.917], [0.0, 5.522, 2.917], [1.594, 2.761, 2.917], [0.024, -0.006, 4.884], [4.787, 2.74, 4.882], [0.007, 5.526, 4.884], [1.549, 2.79, 4.823], [1.607, 4.613, 5.512], [3.159, 1.856, 5.53], [-1.571, 4.576, 5.532], [0.008, 1.834, 5.531], [1.73, 4.492, 7.484], [2.141, 2.492, 7.639], [-1.522, 4.51, 7.488], [0.191, 1.789, 7.537], [5.118, 2.767, 8.413], [0.091, -0.067, 8.155], [0.111, 5.156, 8.344], [3.392, 1.705, 9.232], [-0.147, 3.86, 9.856], [0.034, 0.088, 10.07], [1.108, 2.05, 10.609], [4.422, 0.131, 11.095], [-2.02, 4.018, 11.212], [1.992, 3.379, 12.177], [-1.073, 2.105, 12.613], [2.357, 0.106, 12.663], [2.5, 4.381, 12.971], [3.319, 2.076, 13.74], [0.198, 3.917, 13.798], [0.254, 0.518, 13.909], [4.234, 0.373, 17.197], [1.077, 2.207, 17.207], [-2.088, 4.023, 17.126]]}}], "notes_on_the_results": {"notes": ["in cell 1 one or more of the contact's atoms have at least four N neighbours, as in their nitride, which the mixed layer's thickness can miss; the barrier is that of this reacted interface", "in cell 1 the two interfaces together hold much more N than the semiconductor's formula gives, as the search could add and remove atoms; a real contact with less N to draw on could have another barrier", "in its cell the two crystals have mixed, so the interface isn't abrupt: the barrier there is that of the mixed layer found, and not of the contact's own crystal and face, and the interface energy includes the heat of that reaction, as far as this thin cell and short search let it go", "the search could add or remove atoms at the chemical potentials given, as if from a reservoir, and the interface energy includes what that gained; had the two crystals been their only source, with pure elements left over, the same cells would give −2.18 J/m², or less if those elements reacted in turn"]}, "run_times": ["structure search with the learned potential PET-MAD (85 atoms): 358 s on 16 vCPUs (Intel Xeon).", "r²SCAN relaxation in our DFT code (85 atoms): 541 s on 16 vCPUs (Intel Xeon).", "r²SCAN single point in our DFT code (85 atoms): 260 s on 16 vCPUs (AMD EPYC)."]}